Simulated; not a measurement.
{"material": "amorphous SiO₂/largely crystalline HfO₂ with an oxide layer of 50% Mg and 50% Sc", "family": "dipole layers between amorphous silica and largely crystalline hafnia", "design": {"dopant": "Sc", "codopant": "Mg", "share": 50}, "added_cations_1e14_per_cm2": {"Mg": 3.63, "Sc": 3.63}, "method": "Learned potentials made this structure. NEP89 quenched the two films, and PET-MAD relaxed them, and then, with every mass set to 25 u, melted the middle of the stack at 5000 K, held it at 3200 K for 4.5 ps, cooled it to 1400 K in 9 ps and then to 100 K, and relaxed it. r²SCAN at 500 eV (PAW, Γ point, dipole correction) then relaxed it for up to 12 steps, towards 0.12 eV/Å. Atoms tagged 0 stayed where the potentials put them, and those tagged 2 moved as one body. The undoped stacks' and crystalline oxides' values were calculated beforehand in the DFT code, with the same PAW files. A threshold shift is the vacuum step of a blank, which is the same stack with a layer of HfO₂, less this stack's.", "check_against_measurements": "This method missed its check: for six elements, differences between mean shifts were 0.32 V off, where 0.25 was allowed and predicting no change gives 0.44. That supports a large change's direction, and not its size. The other quantities are unchecked. Measured with Sc alone, in other stacks: −0.05 V for a whole film of its oxide, with fixed charge taken out (Adachi et al., ECS Transactions 11(4), 157, 2007).", "limits": "There is no silicon channel, gate metal or fixed charge, and the layer was put at the interface by hand. The potentials have no explicit long-range electrostatics. PET-MAD's energies favour large dipoles more than r²SCAN's do, so it probably exaggerates differences between layers. The slab's free faces can set its gap. The melt's height is fixed by an assumed volume for each oxide, which the added thickness mostly repeats.", "note": "This is one small glass. Its step scatters from glass to glass by 0.6 to 1.2 V, depending on the layer, so only the mean of many is a prediction. A state's shares are as the DFT code divides it among the atoms, and another division would give other shares.", "zero_of_the_shifts": "The blank only adds HfO₂ to HfO₂, which should shift nothing, yet its vacuum step lies 0.26 ± 0.05 V from that of the stack with no layer, for an unknown cause. So the zero of these shifts is unsure by about that much, and those from the blank were mostly more negative than the measured ones.", "threshold_shift_of_all_cells_V": {"mean": -0.277, "standard_error": 0.072, "cells": 128, "mean_from_the_stack_with_no_layer": -0.012}, "r2SCAN": {"vacuum_step_hafnia_less_silica_eV": -0.915, "slab_gap_eV": 4.095, "highest_filled_state_shares": {"O": 0.95, "Si": 0.0, "Hf": 0.05, "Sc": 0.0, "Mg": 0.0}, "lowest_empty_state_shares": {"O": 0.5, "Si": 0.01, "Hf": 0.42, "Sc": 0.03, "Mg": 0.04}, "threshold_shift_V": -0.673, "largest_force_left_eV_per_angstrom": 0.105, "dopants": {"Mg": {"effective_coordination_number": 4.15, "oxygen_bond_angstrom": 2.013, "share_of_its_oxygens_on_Si": 0.47, "share_of_its_oxygens_on_Hf": 0.6}, "Sc": {"effective_coordination_number": 4.72, "oxygen_bond_angstrom": 2.037, "share_of_its_oxygens_on_Si": 0.56, "share_of_its_oxygens_on_Hf": 0.44}}, "Si_O_Si_bridges": 42, "oxygens_on_one_Si": 12, "O_O_bonds": 0}, "structure_from_the_learned_potentials": {"cell_angstrom": [10.5, 10.5, 28.0], "elements": "O Si O O Si O O O O O O O Si Si O O Si Si O O Si O O O O O O Si Si O Si Si O Si Si Si O Si O O O Si Si O O O O O Si Si O O Si Si O O O O O O Si O O O O Si O O O O Si O O O O Hf O O Hf O O O O O O O Hf O O O O O O Hf O O O O Hf O O O Hf Hf O O Hf Hf O O O O O O O O Hf O Hf O Hf Hf O Hf O Hf O Hf O Hf Hf O Hf O O Hf O Hf Hf O O Hf O Hf O Sc Mg Mg O Mg Sc O O Mg O O O O O Sc O Sc", "tags": "111010100010011100000100100111111011000101011111000100100001010010110010122222112211112221212122112212111122211111121222122221212111212122211211111111111111111111", "positions_angstrom": [[2.324, 5.376, 9.941], [2.953, 6.588, 10.8], [10.338, 1.519, 10.331], [10.174, 3.996, 5.014], [2.094, 2.25, 12.635], [6.128, 1.006, 5.492], [5.551, 1.611, 9.934], [4.032, 7.667, 8.116], [0.287, 7.834, 7.33], [8.171, 8.088, 7.68], [3.852, 9.372, 12.746], [9.475, 1.37, 5.406], [5.433, 10.312, 6.387], [2.985, 4.074, 9.235], [9.883, 8.489, 9.604], [8.922, 9.968, 11.463], [9.619, 8.668, 8.08], [2.504, 10.096, 6.648], [2.319, 4.42, 5.393], [2.261, 8.677, 5.846], [0.765, 8.012, 5.786], [6.932, 6.982, 9.748], [1.303, 0.606, 6.275], [10.314, 9.224, 5.175], [9.615, 7.368, 11.882], [5.412, 8.695, 6.069], [7.575, 3.194, 5.316], [2.715, 6.167, 13.836], [5.056, 9.525, 11.717], [3.398, 1.784, 11.731], [6.136, 6.804, 11.131], [8.858, 1.03, 10.795], [10.138, 4.085, 9.634], [4.936, 7.294, 6.812], [4.747, 2.506, 11.04], [0.608, 2.944, 10.255], [6.409, 2.52, 7.619], [6.594, 1.3, 8.68], [6.242, 6.45, 7.259], [1.896, 2.866, 9.269], [8.523, 5.543, 8.238], [10.05, 8.737, 11.152], [10.264, 0.127, 6.059], [7.988, 1.043, 9.434], [1.199, 3.306, 11.751], [1.098, 1.015, 12.964], [4.247, 3.758, 10.167], [4.565, 6.515, 10.835], [9.132, 2.937, 5.723], [0.816, 5.0, 5.647], [6.099, 10.469, 7.87], [2.447, 7.914, 10.058], [6.217, 2.586, 5.994], [9.75, 4.507, 8.112], [2.415, 6.698, 12.328], [9.269, 3.171, 7.327], [0.504, 5.069, 7.245], [4.152, 6.164, 5.935], [0.719, 6.55, 5.082], [4.522, 9.478, 10.153], [3.755, 4.588, 6.166], [6.77, 5.744, 12.114], [2.544, 9.824, 8.24], [3.454, 4.271, 7.729], [0.945, 9.285, 11.578], [7.463, 6.754, 8.252], [5.572, 3.063, 12.316], [8.405, 1.874, 12.08], [3.888, 0.28, 6.246], [4.923, 3.544, 5.667], [3.425, 8.792, 9.141], [9.679, 10.195, 7.522], [6.288, 8.847, 16.16], [2.725, 2.391, 20.966], [10.5, 2.382, 21.16], [4.129, 7.632, 21.456], [2.758, 0.634, 22.916], [8.009, 0.634, 22.917], [8.773, 3.841, 15.568], [4.68, 6.112, 17.367], [10.493, 5.879, 21.165], [8.003, 4.133, 22.931], [1.645, 6.308, 18.023], [3.956, 4.071, 19.331], [4.012, 0.611, 19.282], [8.432, 2.173, 16.769], [9.376, 4.129, 21.456], [2.753, 4.131, 22.926], [0.319, 0.627, 22.975], [7.075, 3.48, 14.526], [2.717, 5.876, 20.968], [6.087, 0.167, 12.24], [7.967, 5.877, 20.97], [3.35, 5.891, 18.807], [7.976, 2.393, 20.97], [10.5, 9.377, 21.157], [6.488, 1.131, 18.061], [3.019, 7.392, 14.942], [1.467, 2.382, 22.548], [8.006, 7.63, 22.921], [5.55, 1.01, 15.088], [5.565, 7.637, 22.986], [10.052, 6.933, 13.742], [9.728, 9.354, 18.538], [6.529, 3.609, 18.734], [3.506, 8.765, 17.043], [4.129, 4.133, 21.455], [6.718, 2.385, 22.553], [5.246, 9.382, 21.164], [3.769, 2.328, 16.97], [9.278, 0.672, 19.283], [9.17, 4.203, 19.201], [10.49, 4.419, 16.664], [10.25, 7.553, 16.6], [8.116, 6.073, 17.448], [0.315, 7.63, 22.98], [7.98, 7.504, 15.95], [5.569, 0.633, 22.978], [9.381, 7.628, 21.453], [5.562, 4.133, 22.984], [7.122, 0.348, 16.236], [4.135, 0.635, 21.452], [2.754, 7.63, 22.923], [6.713, 5.882, 22.556], [5.25, 2.386, 21.163], [4.862, 2.376, 18.563], [5.243, 5.885, 21.169], [3.06, 9.447, 18.863], [2.724, 9.38, 20.967], [10.157, 5.894, 17.945], [4.819, 7.432, 15.97], [1.188, 9.536, 18.027], [1.466, 9.377, 22.548], [9.573, 7.552, 19.315], [7.976, 9.38, 20.968], [8.149, 2.38, 18.75], [0.312, 4.129, 22.982], [9.386, 0.629, 21.45], [6.716, 9.382, 22.55], [8.512, 9.461, 17.016], [8.871, 5.767, 14.83], [1.462, 5.877, 22.552], [3.947, 7.728, 19.404], [1.619, 8.582, 16.09], [1.25, 5.606, 14.262], [6.694, 1.766, 13.393], [1.172, 3.854, 15.113], [9.718, 1.362, 13.534], [6.326, 6.503, 15.07], [7.606, 9.424, 12.962], [1.961, 9.674, 13.151], [0.78, 8.42, 14.25], [2.578, 2.749, 14.129], [7.374, 5.326, 19.111], [2.244, 10.311, 15.27], [10.06, 3.0, 14.442], [4.008, 5.261, 13.967], [6.172, 8.277, 11.894], [8.564, 8.248, 14.203], [3.596, 1.353, 15.329], [8.084, 0.499, 14.395], [5.961, 4.904, 13.646]]}, "structure_after_r2SCAN": {"cell_angstrom": [10.5, 10.5, 28.0], "elements": "O Si O O Si O O O O O O O Si Si O O Si Si O O Si O O O O O O Si Si O Si Si O Si Si Si O Si O O O Si Si O O O O O Si Si O O Si Si O O O O O O Si O O O O Si O O O O Si O O O O Hf O O Hf O O O O O O O Hf O O O O O O Hf O O O O Hf O O O Hf Hf O O Hf Hf O O O O O O O O Hf O Hf O Hf Hf O Hf O Hf O Hf O Hf Hf O Hf O O Hf O Hf Hf O O Hf O Hf O Sc Mg Mg O Mg Sc O O Mg O O O O O Sc O Sc", "tags": "111010100010011100000100100111111011000101011111000100100001010010110010122222112211112221212122112212111122211111121222122221212111212122211211111111111111111111", "positions_angstrom": [[2.276, 5.326, 9.902], [2.92, 6.541, 10.74], [10.321, 1.459, 10.316], [10.174, 3.996, 5.014], [2.077, 2.099, 12.608], [6.128, 1.006, 5.492], [5.545, 1.584, 9.922], [4.032, 7.667, 8.116], [0.287, 7.834, 7.33], [8.171, 8.088, 7.68], [3.814, 9.34, 12.767], [9.475, 1.37, 5.406], [5.433, 10.312, 6.387], [2.961, 4.024, 9.222], [9.907, 8.484, 9.594], [8.898, 9.917, 11.46], [9.619, 8.668, 8.08], [2.504, 10.096, 6.648], [2.319, 4.42, 5.393], [2.261, 8.677, 5.846], [0.765, 8.012, 5.786], [6.916, 6.972, 9.746], [1.303, 0.606, 6.275], [10.314, 9.224, 5.175], [9.432, 7.295, 11.824], [5.412, 8.695, 6.069], [7.575, 3.194, 5.316], [2.66, 6.032, 13.758], [5.019, 9.445, 11.728], [3.37, 1.663, 11.682], [6.094, 6.714, 11.106], [8.841, 0.98, 10.796], [10.136, 4.048, 9.631], [4.936, 7.294, 6.812], [4.706, 2.424, 11.035], [0.596, 2.881, 10.236], [6.409, 2.52, 7.619], [6.594, 1.3, 8.68], [6.242, 6.45, 7.259], [1.873, 2.813, 9.231], [8.523, 5.543, 8.238], [9.976, 8.656, 11.154], [10.264, 0.127, 6.059], [7.983, 1.023, 9.43], [1.194, 3.188, 11.742], [1.085, 0.86, 12.945], [4.193, 3.697, 10.194], [4.529, 6.452, 10.752], [9.132, 2.937, 5.723], [0.816, 5.0, 5.647], [6.099, 10.469, 7.87], [2.411, 7.88, 10.025], [6.217, 2.586, 5.994], [9.75, 4.507, 8.112], [2.391, 6.621, 12.272], [9.269, 3.171, 7.327], [0.504, 5.069, 7.245], [4.152, 6.164, 5.935], [0.719, 6.55, 5.082], [4.493, 9.428, 10.167], [3.755, 4.588, 6.166], [6.71, 5.612, 12.049], [2.544, 9.824, 8.24], [3.454, 4.271, 7.729], [0.884, 9.075, 11.671], [7.463, 6.754, 8.252], [5.525, 2.929, 12.336], [8.384, 1.8, 12.09], [3.888, 0.28, 6.246], [4.923, 3.544, 5.667], [3.4, 8.773, 9.137], [9.679, 10.195, 7.522], [6.208, 8.543, 16.099], [2.696, 1.963, 20.944], [10.471, 1.955, 21.139], [4.1, 7.205, 21.434], [2.729, 0.206, 22.895], [7.98, 0.207, 22.896], [8.699, 3.674, 15.629], [4.558, 5.75, 17.22], [10.464, 5.452, 21.144], [7.974, 3.706, 22.91], [1.616, 5.896, 18.14], [3.956, 3.669, 19.317], [4.021, 0.194, 19.26], [8.382, 1.9, 16.728], [9.347, 3.702, 21.435], [2.724, 3.704, 22.905], [0.29, 0.2, 22.954], [7.037, 3.314, 14.529], [2.688, 5.449, 20.947], [6.088, 0.058, 12.202], [7.938, 5.449, 20.949], [3.368, 5.486, 18.771], [7.947, 1.965, 20.949], [10.471, 8.95, 21.136], [6.492, 0.754, 18.037], [2.935, 7.262, 14.85], [1.438, 1.954, 22.527], [7.977, 7.203, 22.9], [5.541, 0.774, 15.051], [5.536, 7.209, 22.964], [9.989, 6.764, 13.64], [9.693, 8.923, 18.485], [6.531, 3.211, 18.762], [3.459, 8.4, 17.02], [4.1, 3.706, 21.434], [6.689, 1.958, 22.532], [5.217, 8.954, 21.143], [3.8, 2.018, 16.974], [9.253, 0.247, 19.249], [9.173, 3.803, 19.172], [10.515, 4.167, 16.625], [10.238, 7.325, 16.756], [8.121, 5.569, 17.306], [0.286, 7.203, 22.959], [7.941, 7.199, 15.93], [5.54, 0.206, 22.957], [9.352, 7.201, 21.432], [5.533, 3.706, 22.963], [7.088, 0.044, 16.191], [4.106, 0.208, 21.431], [2.725, 7.202, 22.902], [6.684, 5.455, 22.535], [5.222, 1.958, 21.142], [4.868, 1.981, 18.581], [5.214, 5.457, 21.148], [3.056, 9.041, 18.864], [2.695, 8.953, 20.946], [10.159, 5.537, 17.986], [4.75, 7.111, 15.867], [1.18, 9.203, 18.075], [1.437, 8.95, 22.527], [9.438, 7.141, 19.3], [7.947, 8.953, 20.947], [8.149, 1.968, 18.721], [0.283, 3.701, 22.961], [9.357, 0.202, 21.429], [6.687, 8.954, 22.529], [8.435, 9.134, 16.994], [8.91, 5.574, 14.778], [1.433, 5.45, 22.531], [3.957, 7.312, 19.376], [1.574, 8.385, 16.102], [1.202, 5.436, 14.147], [6.686, 1.613, 13.405], [1.095, 3.683, 15.025], [9.687, 1.198, 13.536], [6.326, 6.212, 15.04], [7.578, 9.259, 12.968], [1.913, 9.498, 13.214], [0.66, 8.237, 14.293], [2.561, 2.585, 14.106], [7.401, 4.917, 19.062], [2.194, 10.116, 15.304], [9.956, 2.838, 14.44], [3.996, 5.187, 13.931], [6.09, 8.156, 11.926], [8.494, 8.025, 14.22], [3.587, 1.141, 15.3], [8.063, 0.271, 14.352], [5.939, 4.713, 13.588]]}, "run_times": ["melt and quench of 2 cells with the learned potential PET-MAD, 64 runs (162 atoms): 2,001 to 4,975 s each on 4 vCPUs (AMD EPYC, Intel Xeon).", "r²SCAN relaxation, 128 runs (162 atoms): 108 to 693 s each on 16 vCPUs (AMD EPYC, Intel Xeon).", "HSE06 single point, 4 runs (162 atoms): 415 to 692 s each on 16 vCPUs (AMD EPYC)."]}